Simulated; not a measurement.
{"formula": "HfTaNb2C4", "space_group": "P2/m", "property": "electric field gradients and quadrupole couplings", "method": {"name": "r²SCAN", "program": "dft", "known_error": "In our tests on 74 crystals, 83 quadrupole couplings of various elements lay typically 10% from the measured ones, and within 25% four times in five, though small ones can be far off."}, "notes": ["The gradients are for atoms at rest. Vzz is the tensor's principal value of largest size. A coupling is the size of eQVzz/h, for the isotope's tabulated quadrupole moment Q (Stone, IAEA, INDC(NDS)-0833, 2021). A site's number counts its element's sites in the structure's order.", "Spin–orbit coupling is left out, which can move the gradients at and beside Hf and Ta. In our tests it moved some heavy elements' by next to nothing, and Bi's in Bi₂Se₃ by over half."], "caution": "Some of these results are doubtful; see the notes after them.", "values": {"sites": {"Hf": {"Vzz_1e21_V_per_m2": -2.32, "asymmetry": 0.43, "isotope": "177Hf", "quadrupole_coupling_size_MHz": 189, "highest_NQR_line_MHz": 39.7}, "Ta": {"Vzz_1e21_V_per_m2": -5.0, "asymmetry": 0.46, "isotope": "181Ta", "quadrupole_coupling_size_MHz": 383, "highest_NQR_line_MHz": 80.2}, "Nb1": {"Vzz_1e21_V_per_m2": -2.19, "asymmetry": 0.32, "Vzz_axis": "at 31° to its shortest bond (to C)", "isotope": "93Nb", "quadrupole_coupling_size_MHz": 16.9, "highest_NQR_line_MHz": 2.8}, "Nb2": {"Vzz_1e21_V_per_m2": -1.81, "asymmetry": 0.0, "Vzz_axis": "at 46° to its shortest bond (to C)", "isotope": "93Nb", "quadrupole_coupling_size_MHz": 14.0, "highest_NQR_line_MHz": 2.34}, "C1": {"Vzz_1e21_V_per_m2": -0.09, "asymmetry": 0.88}, "C2": {"Vzz_1e21_V_per_m2": 0.05, "asymmetry": 0.85}}}, "structure": {"cell": {"a": 5.524, "b": 3.188, "c": 5.529, "beta": 109.35}, "sites": [["Hf", "1a", 0, 0, 0], ["Ta", "1e", 0.5, 0.5, 0], ["Nb", "1f", 0, 0.5, 0.5], ["Nb", "1g", 0.5, 0, 0.5], ["C", "2m", 0.2549, 0, 0.7512], ["C", "2n", 0.2554, 0.5, 0.2523]], "relaxed_in": "r²SCAN", "starting_structure": "a calculated one from the Alexandria database"}, "ground_state": {"method": "r²SCAN", "program": "dft", "energy_above_hull_meV_per_atom": 10, "magnetic_order": "none"}, "notes_on_the_results": {"notes": ["By Löwdin's projections, Nb1's d orbitals hold 3.90 electrons, and dxy + dx²−y² − (dxz + dyz)/2 − dz² is −0.06, with z along the axis of Vzz; Nb2's d orbitals hold 3.90 electrons, and dxy + dx²−y² − (dxz + dyz)/2 − dz² is −0.05, with z along the axis of Vzz. These counts move charge from anions to cations, so they compare only between sites with like neighbours, and to about 0.03 electron. A positive imbalance makes Vzz more positive, but uneven p orbitals, which aren't counted, often outweigh it.", "At Hf, Ta, C1 and C2, a coarser mesh of k-points may change the gradient by up to a quarter, or by 0.04 × 10²¹ V/m² where it is small.", "Where the asymmetry is near 1, Vzz's sign and axis say little."]}, "run_times": {"this_property": ["r²SCAN single point with electric field gradients, 2 runs (8 atoms): 20 s (1,920 k-points) and 47 s (4,290 k-points) on 16 vCPUs (Intel Xeon).", "r²SCAN single point (8 atoms, 1,008 k-points): 25 s on 16 vCPUs (Intel Xeon).", "Together these used 25 vCPU-minutes."]}}